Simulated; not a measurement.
{"title": "H* + H* → H₂(g), at an atom of a step's edge and the lower terrace's nearest (Si–H and C–H) on H-covered 4H-SiC(000-1) with bilayer steps", "sort": "recombinative desorption", "process": "epitaxy on 4H-SiC from the vapour, or its doping, pretreatment or contamination", "equation": "H* + H* → H₂(g)", "surface": "H-covered 4H-SiC(000-1) with bilayer steps: the face that ends in C, with a strip of the top bilayer, four zigzag chains wide, that runs along ⟨11-20⟩ and repeats every eight. The slab is two atomic layers thinner between the strips. The site is at the edge that ends in atoms with one dangling bond each. At the other edge, a top atom of Si is bonded to the lower terrace, and one of C bears two H. The terraces are far narrower than an off-axis wafer's, and only one of the polytype's two sorts of bilayer is on top. Each dangling bond bears H. The site is an atom of a step's edge and the lower terrace's nearest (Si and C), which each bear H. In the equation, * marks a group on the surface.", "series": [{"series": "recombinative desorption, as the face changes (reaction: H* + H* → H₂(g); crystal: 4H-SiC; cover of the other sites: H; site: an atom of a step's edge and the lower terrace's nearest)", "what_changes": "the face", "here": "(000-1) with bilayer steps, at an atom of a step's edge and the lower terrace's nearest (Si–H and C–H)"}, {"series": "recombinative desorption, as the site changes (reaction: H* + H* → H₂(g); crystal: 4H-SiC; face: (000-1) with bilayer steps; cover of the other sites: H)", "what_changes": "the site", "here": "at an atom of a step's edge and the lower terrace's nearest (Si–H and C–H)"}, {"series": "recombinative desorption, as the reaction changes (crystal: 4H-SiC; face: (000-1) with bilayer steps; cover of the other sites: H; site: an atom of a step's edge and the lower terrace's nearest)", "what_changes": "the reaction", "here": "H* + H* → H₂(g), at an atom of a step's edge and the lower terrace's nearest (Si–H and C–H)"}], "method": {"slab": "The slab has 6 atomic layers, and was built at the bulk's r²SCAN+rVV10 lattice constants. Its lowest two layers are held, as is the underside's ending of H. The top's reconstruction and cover were chosen, and weren't tested against others. For this record DFT relaxed all but the 96 held atoms of the slab's 232 (Si₈₀C₈₀H₇₂), in a periodic cell of 12.30 by 21.30 Å at 90° (2.62 nm²) that is 22.5 Å high.", "dft": "Plane-wave PAW DFT in our DFT code, with a cutoff of 510 eV (around which the plane waves fade out), the single k-point (0.25, 0.25), Gaussian smearing of 0.02 eV and a dipole correction. Each gas is one molecule in a box, at the same cutoff. Structures were converged on r²SCAN+rVV10's own forces, to 0.03 eV/Å unless a doubt says otherwise, by our optimiser, in which a learned potential only chooses the next point. Each energy is then a single point with a search for lower electronic states, magnetic ones included. The values in HSE06-D3(BJ), rev-vdW-DF2 and RPBE are such single points on r²SCAN+rVV10's structures, and not those methods' own minima or saddles. RPBE has no dispersion term, so can put a state that dispersion binds, as it does a large adsorbed molecule, far too high.", "search": "Paths were searched with the potential PET-MAD (PET-MAD-S 1.6, learned from r²SCAN without spin), with D3(BJ) added. From 1 choice of reacting atoms it relaxed 283 poses with the bonds half made, tried to climb from 1 of them to saddles, and drove the bonds from 30 other starts, and found 31 paths, repeats included. 2 of the lowest paths were then tried in DFT. A path, or another reaction altogether, may exist.", "zero_point_terms": "They are harmonic, from the vibrations of 12 atoms at and around the reacting bonds, with all the others held. Each is for r²SCAN+rVV10's own states, and needn't suit a method whose value is between others."}, "known_errors": ["This sort of step missed our check against measurements. Against 6 measured barriers to the desorption of H₂ from Si, Ge and diamond, and of HCl and HBr from Ge, with zero-point terms added and the lowest of our mechanisms for each, r²SCAN+rVV10 was off by 0.33 eV on average (15% of their mean size), and too high in 4. On the same structures the error was 0.34 eV (15%) in HSE06-D3(BJ), 0.43 eV (19%) in rev-vdW-DF2, 0.49 eV (21%) in RPBE. Of 8 differences over 0.3 eV between those cases, r²SCAN+rVV10 had the right sign in 8, and was off by 0.63 eV (39%) on average. Most of the references rest on desorption peaks with an assumed prefactor, and are uncertain by about 15%. The largest misses, on diamond, are each for one mechanism. ", "In 94 random steps of this kind, a second search with two to four times the tries found a path more than 0.1 eV lower, or one with no barrier, in 6, where barriers averaged 1.0 eV. Six slower ones hadn't ended, and neither search can find a mechanism that wasn't among its routes.", "On our structures, mostly of non-metals, VASP's single points repeated 133 of r²SCAN+rVV10's barriers to 0.008 eV on average (1% of their mean size), and 159 reaction energies to 0.012 eV (1%). A finer k-mesh moved such values by under 0.01 eV on average (under 1%), and by 0.17 eV at most.", "Energies are electronic ones, extrapolated to no smearing, with no zero-point, thermal or entropy terms and no spin–orbit coupling. They hold for this slab and coverage, and the slab's size wasn't varied for this case."], "doubts": ["Some of these results are doubtful; see the notes after them."], "reacting_bonds": {"where_the_product's_search_began": "the two groups join and leave", "bonds_to_form": ["H231–H232"], "bonds_to_break": ["Si19–H231", "C42–H232"]}, "outcome": "No path for this step was found, so the barrier is unknown. One search ended thus: “The path has a hump, at which no saddle was found.” The product is the lowest that a separate search with the potential found, relaxed by DFT.", "values": [{"quantity": "barrier", "definition": "No path was found.", "eV": null}, {"quantity": "reaction energy", "definition": "The energy of the products apart less that of the surface before the step. It's negative where the step releases energy. The surface after is the lowest of 2 relaxed forms.", "eV": {"r²SCAN+rVV10": 3.57, "HSE06-D3(BJ)": 3.82, "rev-vdW-DF2": 3.48, "RPBE": 3.24}, "agreement": "The slab's 3 methods with dispersion agree on the sign, and span 0.34 eV, or 10% of r²SCAN+rVV10's value. RPBE, without dispersion, has the same sign as r²SCAN+rVV10.", "zero_point_term_to_add_eV": {"r²SCAN+rVV10": -0.28}}], "states": {"about": "All of these are r²SCAN+rVV10's, unless a key names another method. An atom's number is its place in the cell, and a bonded neighbour is any atom within about 1.3 times the sum of the covalent radii, which at a saddle can be a mere contact. Energies count from the surface before the step, with any arriving gas far away. Stiff vibrations are the harmonic ones above 1300 cm⁻¹, of the atoms around the reacting bonds alone. Atoms' moments are Hirshfeld's. A slab's gap and edges are those of the whole thin slab at its k-points, surface states and underside included, so they aren't the material's own. Those points omit Γ, so they can overstate even the slab's gap, and serve only to compare states. Where a molecule has no bound empty level, its LUMO is a state of its box. The dipole is the whole cell's, and is positive where its positive end is on top.", "in_order": [{"state": "the surface before the step", "is": "a minimum", "energy_eV": 0.0, "lengths_Å": {"H231–H232": 2.41, "Si19–H231": 1.5, "C42–H232": 1.1}, "stiff_vibrations_per_cm": [2134, 3006, 3007, 3008], "bonded_neighbours_Å": {"Si19": "H231 1.50, C3 1.87, C2 1.87, C47 1.88", "C42": "H232 1.10, Si75 1.87, Si74 1.87, Si70 1.87", "H231": "Si19 1.50", "H232": "C42 1.10"}, "bader_charges_e": {"Si19": 2.88, "C42": -2.2, "H231": -0.71, "H232": 0.02}, "gap_eV": {"r²SCAN+rVV10": 3.29, "HSE06-D3(BJ)": 3.9}, "band_edges_from_the_vacuum_eV": {"r²SCAN+rVV10": {"highest_filled": -4.54, "lowest_empty": -1.25}, "HSE06-D3(BJ)": {"highest_filled": -4.94, "lowest_empty": -1.04}}, "dipole_e_Å": 2.49}, {"state": "the surface after the step", "is": "a minimum", "stiff_vibrations_per_cm": [3015, 3017], "bonded_neighbours_Å": {"Si19": "C2 1.87, C47 1.87, C3 1.87", "C42": "Si75 1.83, Si74 1.84, Si70 1.84"}, "bader_charges_e": {"Si19": 2.2, "C42": -2.34}, "moments_muB": {"cell": 0.0, "C42": -0.55, "Si19": 0.52}, "gap_eV": {"r²SCAN+rVV10": 0.95, "HSE06-D3(BJ)": 1.43}, "band_edges_from_the_vacuum_eV": {"r²SCAN+rVV10": {"highest_filled": -3.81, "lowest_empty": -2.87}, "HSE06-D3(BJ)": {"highest_filled": -4.04, "lowest_empty": -2.61}}, "dipole_e_Å": 2.49}, {"state": "the leaving gas", "is": "a molecule of H₂", "lengths_Å": {"H231–H232": 0.74}, "stiff_vibrations_per_cm": [4431], "bonded_neighbours_Å": {"H231": "H232 0.74", "H232": "H231 0.74"}, "bader_charges_e": {"H231": 0.0, "H232": 0.0}, "homo_lumo_gap_eV": {"r²SCAN+rVV10": 10.91, "HSE06-D3(BJ)": 11.49}}]}, "structures": {"about": "Positions in Å of the reacting groups and the atoms that hold them, with the vacuum along +z. The slab is periodic in its plane, so two bonded atoms may be printed a cell apart. The minima and saddles are r²SCAN+rVV10's.", "the surface before the step": "C2 4.61 9.74 13.12; C3 7.69 9.74 13.12; Si19 6.15 8.87 12.51; C42 4.61 6.22 10.58; C47 6.15 8.87 10.63; Si70 4.61 4.44 10.00; Si74 3.08 7.10 10.00; Si75 6.15 7.10 10.00; H231 6.15 7.47 13.04; H232 4.61 6.20 11.68", "the surface after the step": "C2 4.60 9.72 13.12; C3 7.68 9.70 13.12; Si19 6.13 8.87 12.48; C42 4.62 6.23 10.47; C47 6.15 8.89 10.61; Si70 4.61 4.44 10.02; Si74 3.07 7.11 10.01; Si75 6.16 7.11 10.01"}, "notes_on_the_results": {"doubts": ["A further relaxation, which began with an unpaired electron on each lone dangling bond, lowered the surface after the step by 0.10 eV in r²SCAN+rVV10, and the values use that form. The way to it wasn't calculated, and any other state with two such bonds may be too high by about as much."]}, "run_times": ["relaxations with the learned potential PET-MAD and D3(BJ) (232 atoms): 39 s on 8 vCPUs (Intel Xeon).", "search for the step's paths with the learned potential PET-MAD and D3(BJ), 2 runs (232 atoms): 1,777 to 2,054 s each on 16 vCPUs (AMD EPYC, Intel Xeon).", "r²SCAN+rVV10 relaxation in our DFT code, with the learned potential PET-MAD choosing the steps, 5 runs (230 to 232 atoms): 81 to 774 s each on 16 vCPUs (AMD EPYC, Intel Xeon).", "r²SCAN+rVV10 single point in our DFT code, with a search for lower electronic states, 5 runs (230 to 232 atoms): 117 to 440 s each on 16 vCPUs (AMD EPYC).", "r²SCAN+rVV10 search for saddles and their ends in our DFT code, with the learned potential PET-MAD choosing the steps, 2 runs (232 atoms): 13,818 to 20,106 s each on 16 vCPUs (AMD EPYC).", "search for the lowest product with the learned potential PET-MAD and D3(BJ) (232 atoms): 203 s on 16 vCPUs (Intel Xeon).", "r²SCAN+rVV10 relaxation of a molecule in our DFT code, with the learned potential PET-MAD choosing the steps (2 atoms): 13 s on 8 vCPUs (Intel Xeon).", "r²SCAN+rVV10 single point of a molecule in our DFT code, with a search for lower electronic states (2 atoms): 26 s on 8 vCPUs (Intel Xeon).", "rev-vdW-DF2 single point of a molecule in our DFT code, with a search for lower electronic states (2 atoms): 11 s on 8 vCPUs (AMD EPYC).", "RPBE single point of a molecule in our DFT code, with a search for lower electronic states (2 atoms): 10 s on 8 vCPUs (AMD EPYC).", "HSE06-D3(BJ) single point of a molecule in our DFT code, with a search for lower electronic states (2 atoms): 11 s on 8 vCPUs (AMD EPYC).", "rev-vdW-DF2 single point in our DFT code, with a search for lower electronic states, 2 runs (230 to 232 atoms): 110 to 431 s each on 16 vCPUs (AMD EPYC, Intel Xeon).", "RPBE single point in our DFT code, with a search for lower electronic states, 2 runs (230 to 232 atoms): 87 to 166 s each on 16 vCPUs (AMD EPYC).", "HSE06-D3(BJ) single point in our DFT code, with a search for lower electronic states (232 atoms): 31 s on one H100.", "HSE06-D3(BJ) single point in our DFT code, with a search for lower electronic states (230 atoms): 1,847 s on 16 vCPUs (Intel Xeon).", "r²SCAN+rVV10 force constants by finite differences in our DFT code, 2 runs (230 to 232 atoms): 1,326 to 2,523 s each on 16 vCPUs (AMD EPYC).", "r²SCAN+rVV10 force constants by finite differences in our DFT code (2 atoms): 29 s on 8 vCPUs (AMD EPYC)."]}